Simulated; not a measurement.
{"formula": "SiC", "space_group": "R3m", "property": "band gap", "method": {"name": "HSE06, without phonons or spin–orbit coupling, but for the values that name the coupling", "program": "dft", "known_error": "In our tests on 150 semiconductors to which it gave 1 to 4 eV, HSE06 missed the measured gap by 0.3 eV on average, and was up to about 1 eV too narrow in ionic ones."}, "notes": ["Coordinates of k are in the reciprocal axes of the conventional cell."], "caution": "The crystal's structure or ground state is in some doubt; see the notes after the results.", "structure": {"cell": {"a": 3.078, "c": 128.413}, "sites": [["Si", "3a", 0, 0, 0], ["Si", "3a", 0, 0, 0.0392], ["Si", "3a", 0, 0, 0.0785], ["Si", "3a", 0, 0, 0.1569], ["Si", "3a", 0, 0, 0.1961], ["Si", "3a", 0, 0, 0.2745], ["Si", "3a", 0, 0, 0.3137], ["Si", "3a", 0, 0, 0.3922], ["Si", "3a", 0, 0, 0.451], ["Si", "3a", 0, 0, 0.5098], ["Si", "3a", 0, 0, 0.5686], ["Si", "3a", 0, 0, 0.6275], ["Si", "3a", 0, 0, 0.6863], ["Si", "3a", 0, 0, 0.7647], ["Si", "3a", 0, 0, 0.804], ["Si", "3a", 0, 0, 0.8824], ["Si", "3a", 0, 0, 0.9216], ["C", "3a", 0, 0, 0.0147], ["C", "3a", 0, 0, 0.0539], ["C", "3a", 0, 0, 0.0932], ["C", "3a", 0, 0, 0.1716], ["C", "3a", 0, 0, 0.2108], ["C", "3a", 0, 0, 0.2892], ["C", "3a", 0, 0, 0.3285], ["C", "3a", 0, 0, 0.4069], ["C", "3a", 0, 0, 0.4658], ["C", "3a", 0, 0, 0.5246], ["C", "3a", 0, 0, 0.5834], ["C", "3a", 0, 0, 0.6422], ["C", "3a", 0, 0, 0.701], ["C", "3a", 0, 0, 0.7794], ["C", "3a", 0, 0, 0.8187], ["C", "3a", 0, 0, 0.8971], ["C", "3a", 0, 0, 0.9363]], "relaxed_in": "r²SCAN", "starting_structure": "a calculated one from the Materials Project"}, "values": {"band_gap_eV": 2.89, "gap_type": "indirect", "valence_top_at": "Γ", "conduction_bottom_at": "zone-boundary point k = (0.5, 0, 0.5)", "least_direct_gap_eV": 4.1, "least_direct_gap_at": "zone-boundary point k = (0.5, 0, 0.5)", "band_gap_with_spin_orbit_eV": 2.88}, "measured": ["Measured on SiC (α (hexagonal), P63mc): band gap 3.1 eV.", "Measured on SiC (6H): band gap 3.0 eV (indirect, approximate).", "Measured on SiC (6H): band gap 3.03 eV (indirect; same value listed for 0 K and room temperature).", "Measured on SiC (cubic, F-43m): smallest direct gap 6.0 eV (300 K).", "Measured on SiC (3C, F-43m): smallest direct gap 6.0 eV (298 K)."], "ground_state": {"method": "r²SCAN", "program": "dft", "energy_above_hull_meV_per_atom": 0, "band_gap_eV": 2.36, "magnetic_order": "none"}, "notes_on_the_results": {"notes": ["The gap with spin–orbit coupling is HSE06's, less the 0.01 eV that the coupling takes from the gap in r²SCAN on this structure.", "The remaining notes are on the crystal's structure and ground state.", "One structure of this formula that might lie lower, SiC (a second form in space group R3m, with 98 atoms in its primitive cell), went uncalculated, so the energy above the hull may be too low."]}, "run_times": {"this_property": ["HSE06 single point with band energies (34 atoms, 64 k-points, bands at 2 k-points): 67 s on 16 vCPUs (AMD EPYC).", "r²SCAN+SOC single point with band energies (34 atoms, 64 k-points, with a search for the band edges over many further k-points): 84 s on 16 vCPUs (AMD EPYC).", "Together these used 40 vCPU-minutes.", "Of these, the runs added for a study of the band edges with spin–orbit coupling (methods run: r²SCAN+SOC) used 22 vCPU-minutes.", "A calculation may also rest on runs that weren't added for it."]}}